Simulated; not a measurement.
{"formula": "GeSiAsP", "space_group": "P3m1", "property": "electronic permittivity and Born charges", "method": {"name": "HSE06 perturbation theory, with the ions held, on the structure from r²SCAN+rVV10", "program": "dft", "known_error": "In our tests of HSE06 on 19 crystals without moments, the electronic permittivity was typically 2% from the measured one, and at worst 35% too low."}, "notes": ["The indices and the reflectance, at normal incidence, hold well below the gap and above the vibrations, and the polarisability is by Clausius and Mossotti's relation. A single permittivity is a mean over directions, and the single index and the reflectance follow from the mean electronic permittivity. The principal indices are listed lowest first, and the birefringence is their spread.", "Tensors have x along a and y in the plane of a and b, and a Born tensor is that of the atom at its site's listed position, with a row for each direction of the field.", "The structure's stability wasn't tested in HSE06."], "caution": "Some of these results are doubtful; see the notes after them.", "values": {"electronic_permittivity": 9.47, "refractive_index": 3.08, "principal_refractive_indices": [2.691, 3.252, 3.252], "birefringence": 0.561, "reflectance_below_the_gap": 0.259, "electronic_polarisability_Å3_per_formula_unit": 15.8, "electronic_permittivity_tensor": [[10.6, 0, 0], [0, 10.6, 0], [0, 0, 7.24]], "born_charges_e": [{"site": "Ge", "mean": 0.92, "tensor": [[1.35, 0, 0], [0, 1.35, 0], [0, 0, 0.06]]}, {"site": "Si", "mean": 1.36, "tensor": [[1.71, 0, 0], [0, 1.71, 0], [0, 0, 0.65]]}, {"site": "As", "mean": -0.87, "tensor": [[-1.23, 0, 0], [0, -1.23, 0], [0, 0, -0.15]]}, {"site": "P", "mean": -1.41, "tensor": [[-1.83, 0, 0], [0, -1.83, 0], [0, 0, -0.56]]}]}, "structure": {"cell": {"a": 3.648, "c": 7.765}, "sites": [["Ge", "1a", 0, 0, 0], ["Si", "1a", 0, 0, 0.3059], ["As", "1b", "1/3", "2/3", 0.8506], ["P", "1c", "2/3", "1/3", 0.4272]], "relaxed_in": "r²SCAN+rVV10", "starting_structure": "a calculated one from the Alexandria database"}, "ground_state": {"method": "r²SCAN+rVV10", "program": "dft", "energy_above_hull_meV_per_atom": 53, "magnetic_order": "none"}, "notes_on_the_results": {"notes": ["Where the gap without exact exchange is narrow or closed, as it is here, HSE06's electronic permittivity can be far off.", "The remaining notes are on the crystal's structure and ground state.", "In r²SCAN+rVV10, a gap as narrow as this crystal's is often half the real one, or less."]}, "run_times": {"this_property": ["HSE06 single point (4 atoms, 108 k-points): 11 s on 16 vCPUs (Intel Xeon).", "HSE06 DFPT permittivity and Born charges with their ground state (4 atoms, 108 k-points, 864-point k-mesh for the field's response in a reduced basis, 2,592-point k-mesh for the sum of the electric susceptibility, 32-point k-mesh for the exact exchange in that response): 30 min on 16 vCPUs (Intel Xeon).", "Together these used 8.0 vCPU-hours."]}}